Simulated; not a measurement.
{"formula": "Cr2VS4", "space_group": "Cm", "property": "lattice thermal conductivity", "of": {"temperature_K": 600}, "method": {"name": "the phonons' Boltzmann equation with three-phonon, four-phonon and isotope scattering but none by spins, and wave-like tunnelling between branches, on forces from r²SCAN", "program": "The DFT code, phono3py 4.13 and FourPhonon 1.3, with our own scripts for the force constants", "known_error": "In our test of r²SCAN near 300 K on 44 crystals that are bonded in three dimensions, it lay typically 13% above single crystals' measured values and 50% above polycrystals', and one in ten was off by a factor of 2. None of those was a metal or a magnet, or held hydrogen."}, "notes": ["The crystal is taken as perfectly ordered, and any mixing of its elements on one kind of site, as in a solid solution, would usually lower the conductivity, and greatly if their masses differ widely.", "The conductivity is a mean over directions, for the perfect lattice as it is at 0 K, whether or not that survives to this temperature.", "The force constants were fitted to the forces in 100 randomly displaced supercells, with Born charges found by perturbation theory with PBEsol+U, on the crystal as relaxed in that, with a U of 2.8 eV on Cr and 2.4 eV on V.", "The strongest bonds set the cubic forces' share, which says little of a loosely held atom.", "The carriers' medians are weighted by the heat that each mode carries, and that of the free path needn't be the product of the other two. These medians follow whichever modes still carry the heat, so more scattering can raise them.", "Branches are counted from the lowest at each wavevector.", "The phonons' mesh has 1,530 wavevectors, and a listed mode's share of the heat is that of all its equivalent wavevectors together. The modes nearest Γ also stand for the longer waves that the mesh misses, so their shares, and those of the lowest frequencies, depend on the mesh.", "Tunnelling between branches is in the conductivity, and is left out of the shares of the heat and of the medians.", "An element's sites are numbered in the order in which the structure lists them.", "The heat capacity and the diffusivity too are the vibrations' alone.", "Wavevectors q are in the reciprocal axes of the conventional cell.", "The remaining notes are on the crystal's structure and ground state.", "r²SCAN can choose the wrong magnetic order, or give one to a crystal that really has none."], "caution": "The crystal's structure or ground state is in some doubt; see the notes after the results.", "values": {"conductivity_W_per_m_K": 5.4, "conductivity_by_axis_W_per_m_K": {"a": 4.6, "b": 5.9, "c": 4.8}, "principal_conductivities_W_per_m_K": [4.2, 5.9, 6.0], "isotopically_pure_conductivity_W_per_m_K": 5.4, "conductivity_in_100_nm_grains_W_per_m_K": 3.9, "conductivity_by_axis_within_one_100_nm_grain_W_per_m_K": {"a": 3.2, "b": 4.5, "c": 3.4}, "frequency_below_which_heat_is_carried_in_100_nm_grains_cm-1": {"50%": 91, "90%": 175}, "percent_of_heat_by_the_lowest_three_branches_in_100_nm_grains": 83, "lattice_thermal_diffusivity_mm2_per_s": 2.2, "isochoric_heat_capacity_MJ_per_m3_K": 2.42, "heat_carriers": {"median_free_path_nm": 25, "median_speed_km_per_s": 3.4, "median_lifetime_ps": 6.7, "percent_of_heat_capacity_that_carries_half_the_heat": 1.2}, "frequency_below_which_heat_is_carried_cm-1": {"50%": 78, "90%": 158}, "percent_of_heat_by_frequency_cm-1": {"0 to 20": 2, "20 to 40": 17, "40 to 60": 17, "60 to 80": 16, "80 to 100": 16, "100 to 120": 12, "120 to 140": 6, "140 to 160": 4, "160 to 180": 3, "180 to 200": 2, "over 200": 4}, "percent_of_heat_by_branch": {"1": 34, "2": 24, "3": 30, "4": 2, "5": 2, "6": 2, "7 to 21": 6}, "modes_that_carry_the_most_heat": [{"branch": 3, "at": "q = (1/5, 0, 0)", "equivalent_wavevectors": 2, "frequency_cm-1": 35, "speed_km_per_s": 5.8, "lifetime_ps": 48, "percent_of_heat": 2.6}, {"branch": 1, "at": "q = (1/5, 1/17, 0)", "equivalent_wavevectors": 4, "frequency_cm-1": 27, "speed_km_per_s": 3.4, "lifetime_ps": 79, "percent_of_heat": 2.5}, {"branch": 3, "at": "q = (0, 1/17, 0)", "equivalent_wavevectors": 2, "frequency_cm-1": 34, "speed_km_per_s": 5.8, "lifetime_ps": 38, "percent_of_heat": 2.0}, {"branch": 3, "at": "q = (1/5, 1/17, −1/9)", "equivalent_wavevectors": 4, "frequency_cm-1": 52, "speed_km_per_s": 5.7, "lifetime_ps": 19, "percent_of_heat": 1.7}, {"branch": 3, "at": "q = (0, 0, 1/9)", "equivalent_wavevectors": 2, "frequency_cm-1": 43, "speed_km_per_s": 6.2, "lifetime_ps": 25, "percent_of_heat": 1.7}, {"branch": 1, "at": "q = (1/5, 0, −1/9)", "equivalent_wavevectors": 2, "frequency_cm-1": 17, "speed_km_per_s": 3.7, "lifetime_ps": 48, "percent_of_heat": 1.1}, {"branch": 3, "at": "q = (0, 1/17, 1/9)", "equivalent_wavevectors": 4, "frequency_cm-1": 58, "speed_km_per_s": 6.3, "lifetime_ps": 10, "percent_of_heat": 1.1}, {"branch": 3, "at": "q = (1/5, 1/17, 0)", "equivalent_wavevectors": 4, "frequency_cm-1": 52, "speed_km_per_s": 6.2, "lifetime_ps": 10, "percent_of_heat": 1.1}], "heat_capacity_weighted_anharmonic_linewidth_percent_of_frequency": 1.8, "cubic_forces_at_classical_thermal_displacements_percent_of_harmonic": 23, "four_phonon_percent_of_heat_carrying_phonons_scattering": 7, "tunnelling_percent_of_conductivity": 3}, "structure": {"cell": {"a": 12.637, "b": 3.417, "c": 6.069, "beta": 117.85}, "sites": [["Cr", "2a", 0, 0, 0], ["Cr", "2a", 0.2648, 0, 0.2825], ["V", "2a", 0.5204, 0, 0.5614], ["S", "2a", 0.1377, 0, 0.8425], ["S", "2a", 0.3807, 0, 0.7339], ["S", "2a", 0.6302, 0, 0.3092], ["S", "2a", 0.8897, 0, 0.2449]], "relaxed_in": "r²SCAN", "starting_structure": "a calculated one from the Materials Project"}, "ground_state": {"method": "r²SCAN", "program": "dft", "energy_above_hull_meV_per_atom": 45, "magnetic_order": "antiferromagnetic"}, "notes_on_the_results": {"notes": ["The direction of the lowest principal value lies 28° from a.", "The forces are those of the antiferromagnetic state that was calculated, at 0 K. Its spins then have less symmetry than the crystal, so the fit averages the force constants over their domains, and misses the harmonic forces by 4.8%. Heat that the spins carry is left out, and so is their scattering of phonons. That scattering would lower the lattice's part, above all where the spins are disordered. In our test at 300 K, MnF₂, MnO and MnTe, and NiO and Fe₂O₃ with a U, came out at 0.7 to 1.4 times their measured conductivities, but Cr₂O₃ at 3.4 times.", "The conductivity would be 7% higher without four-phonon scattering, and unchanged in the relaxation-time approximation.", "Our own correction for the longest sound waves, which phono3py's mesh samples poorly, gives 10% of the conductivity.", "The grains' walls are taken to scatter every phonon. The conductivity in grains includes 0.18 W/(m K) of tunnelling, which was calculated again with the walls' scattering added to the modes' widths. The values by axis within one grain include tunnelling.", "Tunnelling isn't calculated again for the mean values without four-phonon scattering and with one isotope of each element, but is held at 0.17 W/(m K).", "By the fitted force constants, the lowest optical mode at Γ is 152 cm⁻¹, moving the atoms mostly along b, with 43% of its kinetic energy on Cr (41% on Cr1), 33% on S (18% on S2 and 12% on S1) and 24% on V; and the lowest mode of the waves that double the cell, at q = (1, 0, 1/2), is 70 cm⁻¹, with 43% of its kinetic energy on S (14% on S1 and 12% on S2), 37% on Cr (19% on Cr1 and 18% on Cr2) and 20% on V. A mode can be low because its atoms are heavy, so these shares needn't show which atom is held most loosely.", "A separate calculation of its harmonic spectrum, by frozen waves, found no imaginary mode at its own wavevectors.", "The remaining notes are on the crystal's structure and ground state.", "The crystal lies 45 meV per atom above another structure of this formula, one from the Materials Project in space group C2/m.", "In its magnetic order, a distortion strains the crystal by up to 0.4% and shifts atoms by up to 0.07 Å, which is averaged out in the structure that is given.", "Without a U, the gap in r²SCAN of a compound with moments on an open d shell can be several times too narrow."]}, "run_times": {"this_property": ["Drawing of randomly displaced supercells: 1 s on 4 vCPUs (Intel Xeon).", "r²SCAN single point, 104 runs (spin-polarised): from 23 s (42 atoms, 24 k-points) to 5.3 min (70 atoms, 60 k-points) on 16 vCPUs, summing to 2.3 h.", "PBEsol+U single point, 14 runs (14 atoms, spin-polarised): from 9 s (3×3×3 k-mesh, light settings) to 60 s (48 k-points) on 4 vCPUs, summing to 7.0 min.", "PBEsol+U single point, 2 runs (14 atoms, spin-polarised): 18 s (192 k-points) and 18 s (180 k-points) on 16 vCPUs (AMD EPYC).", "PBEsol+U search for the lowest filling of the orbitals, 2 runs (14 atoms, 18 k-points, spin-polarised, light settings): 9 to 28 s each on 4 vCPUs.", "PBEsol+U relaxation (14 atoms, 100 k-points, spin-polarised, 6 steps): 39 s on 16 vCPUs (AMD EPYC).", "PBEsol+U single point with band energies, 3 runs (14 atoms, 180 k-points, spin-polarised): from 17 s (bands at 15 k-points) to 53 s (bands at 261 k-points) on 16 vCPUs, summing to 95 s.", "PBEsol+U DFPT permittivity and Born charges with their ground state (14 atoms, 180 k-points, 630-point k-mesh for the density and further k-points of its own for the field's response, spin-polarised): 6.8 min on 32 vCPUs (Intel Xeon).", "phono3py and FourPhonon, phonon Boltzmann transport with three-phonon scattering and randomly sampled four-phonon processes, after a fit of force constants to given forces (7 atoms, 1,530 three-phonon q-points): 6.6 min on 16 vCPUs (AMD EPYC).", "Together these used 44 vCPU-hours."]}}